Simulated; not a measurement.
{"series": "Guests making the same hops into vacancies of amorphous W₄N, in which only the guest changes", "guest": "La", "host": "amorphous W₄N", "what": "One La atom on a site of W, hopping into a vacancy of that site's element beside it. A real glass needn't diffuse by vacancies, which can close up, above all when it's warm.", "method": "Plane-wave PAW DFT in our DFT code, in neutral cells at the host's own lattice, with a Gaussian smearing of 0.1 eV and no vibrational terms. r²SCAN relaxed the atoms to about 0.025 eV/Å, and ran climbing-image elastic bands to 0.06, at the one k-point (¼, ¼, ¼) and without the program's default test that a top has only one unstable direction. Its energies are single points with a search for lower electronic states, on a shifted 2×2×2 mesh, with a smooth cutoff centred on 510 eV, and are extrapolated to no smearing. PBEsol and RPBE have the same structures, scaled to the host's volume in that functional, with no relaxation or search of their own, so a very low barrier can come out negative. They start from r²SCAN's state, or for a foreign guest from V to Ni afresh, with a moment on it.", "search": "The learned potential PET-MAD-S 1.6 tried 24 random vacancies, each with up to three of its nearest like atoms. 24 stayed open at both ends of a hop with a barrier, and each took its easiest such hop. r²SCAN ran 12 of them for the host's own atom, and these are among those that it confirmed. So they aren't a fair sample of all its sites, and probably favour that atom over a guest. A guest starts from that atom's band. The potential also relaxed three bowed paths for it, and r²SCAN ran the lowest that went another way, if that was about as low. Other neighbours' hops, and the vacancy's way back round the guest, weren't tried.", "definitions": "The substitution energy is that of exchanging a host atom for the guest, with both elements as reservoirs. It and the binding count from any lower state to which the host relaxed once its atom was put back (host_settled_by_eV). A vacancy's formation energy is against its own element too. The binding is positive where the guest makes the vacancy cheaper to form. The barrier is the path's top over its start. The activation over the host's own atom is the guest's barrier, less that atom's on the same hop and less the binding. An element's reference is its crystal, relaxed in each functional: double hexagonal close-packed La; body-centred cubic W. A rate is (kT/h) exp(−barrier/kT), with that prefactor assumed, for a guest that is already at the start. It ignores the hop back, and so is no rate of diffusion. Neighbours lie within 0.45 Å of the sum of the two covalent radii. Charges and volumes are Bader's, and are null where the program warned of unstable basins at or beside the guest, and for Be, whose charges proved erratic. Moments are Hirshfeld's, and in a host that is otherwise no magnet a small one on the cell alone may be an artefact. atoms_near lists those within 3.6 Å of the guest, by their x, y and z from it in Å. band is at the one k-point, and gives each image's distance of the guest from its start in Å, and its energy in eV. Of the other bands, an unfinished one was usually stopped as too high, so its top is no saddle, and one to no well ends under 0.05 eV below its top. band's_warnings are the program's own codes. estimated_change_at_a_relaxed_volume_eV comes from the pressures and the bulk modulus, and isn't included in any value.", "lab_check": "This sort of host hasn't been checked. In metallic glasses, changes between guests in the main method's mean activation over the host's own atom missed those in measured activation energies of diffusion by 105% of their size.", "known_errors": "Sites differ, and one guest's barriers in one host scatter by a median 60% of their mean. A missed path leaves a barrier too high. Twice as many bowed paths from another seed moved 48 barriers by a mean of 0.000 eV (0.0% of their mean size). Going from the one k-point to the mesh moved 1309 barriers of voids and vacancies by a mean of 0.05 eV (5% of their mean size), and a 3×3×3 mesh then moved 16 voids' barriers by a mean of 0.02 eV (1% of their mean size). VASP's r²SCAN, on the same structures, differed from 23 barriers by a mean of 0.005 eV (0.5% of their mean size). The test of a top's order left 13 voids' barriers unchanged, 12 of them in metallic glasses. Three more, in trial cells of nitrides, gave no comparison, as the repeat found a lower start. No larger cell was tried.", "the_host": {"cells": "3 periodic cells with no surface, chosen from four or five for a low energy and no strong Bragg peak, though so small a cell can be partly ordered or demixed. Learned potentials quenched them from the melt (NEP89, under 1 GPa, at about 200 and 600 K/ps; PET-MAD-S 1.6 at about 1000 K/ps), with springs to keep hot anions from pairing. The learned PET-MAD-S 1.6 annealed each briefly and kept whichever of 550 or more local disturbances, swaps of unlike atoms among them, lowered it, and r²SCAN relaxed it to about zero stress. Such a glass can still settle further, and a deposited film can be more porous, less pure or crystalline.", "atoms_in_a_cell": {"N": 20, "W": 80}, "in_r²SCAN_without_spin": {"density_g_cm3": 17.42, "one_cell's_rough_bulk_modulus_GPa": 300, "states_at_the_Fermi_level_per_eV_and_atom": 0.53, "mean_Bader_charges_e": {"N": -1.56, "W": 0.39}}}, "over_the_hops": {"on_W_sites": {"substitution_energy_eV": {"count": 4, "mean": {"r²SCAN": 2.84, "PBEsol": 2.52, "RPBE": 2.72}, "r²SCAN's_range": [1.29, 4.52], "r²SCAN's_standard_error": 0.67, "methods'_agreement_beyond_0.05_eV": {"on_each_member's_sign": {"agree": 4, "disagree": 0}, "on_each_pair's_order": {"agree": 6, "disagree": 0}}}, "binding_to_the_vacancy_eV": null, "barrier_eV": null, "activation_over_the_host's_own_atom_eV": null}}, "hops": [{"hop": 1, "cell": 1, "between_sites_of": "W", "no_barrier": "From both sites the guest relaxed to within 1 Å of one place, so it makes no hop between them.", "no_binding": "The guest's places with and without the vacancy are 1.5 Å apart, so the difference between two sites might count as binding.", "doubts": ["At the start, the guest lies over 1 Å from its place in the hop of the host's own atom."], "substitution_energy_eV": {"r²SCAN": 4.52, "PBEsol": 3.99, "RPBE": 4.32}, "barrier_of_the_host's_own_atom_eV": {"r²SCAN": 1.49, "PBEsol": 1.36, "RPBE": 1.4}, "vacancy's_formation_energy_with_no_guest_eV": {"r²SCAN": 2.78, "PBEsol": 2.84, "RPBE": 2.61}, "in_r²SCAN": {"with_no_vacancy": {"distance_from_the_site_Å": 0.2, "neighbours": {"W": {"count": 14, "shortest_Å": 2.59, "mean_Å": 3.1}}, "charge_e": 0.41, "volume_Å³": 17.8, "moment_μB": 0.0}, "at_the_start": {"neighbours": {"W": {"count": 18, "shortest_Å": 2.65, "mean_Å": 3.37}}, "charge_e": 0.91, "volume_Å³": 18.8, "moment_μB": 0.0, "atoms_near": "W -0.81 -2.38 0.83; W -2.19 -1.09 -1.33; W -0.03 2.16 -1.80; W 1.94 2.03 0.63; W 1.63 -0.39 2.40; W 0.06 -0.74 -3.14; W 2.24 0.93 -2.19; W 3.28 -0.41 0.03; W -2.96 1.57 -0.48; W -3.17 -0.68 1.27; W -0.57 3.37 0.72; W -1.47 -0.61 3.16"}}}, {"hop": 2, "cell": 1, "between_sites_of": "W", "no_barrier": "From both sites the guest relaxed to within 1 Å of one place, so it makes no hop between them.", "no_binding": "The guest's places with and without the vacancy are 1.6 Å apart, so the difference between two sites might count as binding.", "doubts": ["At the start, the guest lies over 1 Å from its place in the hop of the host's own atom."], "substitution_energy_eV": {"r²SCAN": 3.05, "PBEsol": 2.79, "RPBE": 2.81}, "barrier_of_the_host's_own_atom_eV": {"r²SCAN": 0.72, "PBEsol": 0.54, "RPBE": 0.64}, "vacancy's_formation_energy_with_no_guest_eV": {"r²SCAN": 2.78, "PBEsol": 2.98, "RPBE": 2.64}, "in_r²SCAN": {"with_no_vacancy": {"distance_from_the_site_Å": 0.2, "neighbours": {"N": {"count": 2, "shortest_Å": 2.34, "mean_Å": 2.36}, "W": {"count": 12, "shortest_Å": 2.79, "mean_Å": 3.09}}, "charge_e": 0.95, "volume_Å³": 17.5, "moment_μB": 0.0}, "at_the_start": {"neighbours": {"N": {"count": 2, "shortest_Å": 2.43, "mean_Å": 2.61}, "W": {"count": 16, "shortest_Å": 2.88, "mean_Å": 3.4}}, "charge_e": 1.23, "volume_Å³": 18.9, "moment_μB": 0.0, "atoms_near": "N -0.22 0.76 -2.29; N -1.04 -2.41 -0.98; W -0.66 2.72 0.70; W -2.02 0.11 2.13; W 1.68 0.01 -2.49; W 1.02 -2.61 -1.13; W -1.06 -2.71 1.20; W 3.17 -0.61 -0.03; W -1.87 1.88 -1.85; W 0.22 -0.99 3.15; W 1.88 -2.31 1.50; W 2.37 2.17 -1.30; W 0.39 1.76 3.02"}}}, {"hop": 3, "cell": 2, "between_sites_of": "W", "no_barrier": "From both sites the guest relaxed to within 1 Å of one place, so it makes no hop between them.", "no_binding": "The guest's places with and without the vacancy are 2.0 Å apart, so the difference between two sites would count as binding.", "doubts": ["At the start, the guest lies over 1 Å from its place in the hop of the host's own atom."], "substitution_energy_eV": {"r²SCAN": 2.51, "PBEsol": 2.3, "RPBE": 2.49}, "barrier_of_the_host's_own_atom_eV": {"r²SCAN": 0.39, "PBEsol": 0.3, "RPBE": 0.37}, "vacancy's_formation_energy_with_no_guest_eV": {"r²SCAN": 1.91, "PBEsol": 2.06, "RPBE": 1.84}, "in_r²SCAN": {"with_no_vacancy": {"distance_from_the_site_Å": 0.5, "neighbours": {"N": {"count": 2, "shortest_Å": 2.71, "mean_Å": 2.84}, "W": {"count": 15, "shortest_Å": 2.62, "mean_Å": 3.25}}, "charge_e": 0.84, "volume_Å³": 18.2, "moment_μB": 0.0}, "at_the_start": {"neighbours": {"N": {"count": 1, "shortest_Å": 2.49, "mean_Å": 2.49}, "W": {"count": 18, "shortest_Å": 2.85, "mean_Å": 3.45}}, "charge_e": 1.33, "volume_Å³": 19.2, "moment_μB": 0.0, "atoms_near": "N -2.38 0.35 -0.64; W 1.63 -1.43 1.85; W -1.11 -2.87 0.26; W -0.20 2.59 -1.80; W 1.99 2.49 -0.07; W -2.38 -1.35 -1.70; W -0.53 3.17 0.75; W 1.11 1.85 2.65; W -0.56 0.37 -3.35; W -2.79 2.02 0.32; W -3.27 -0.69 0.99; W 0.13 -2.66 -2.26; W 3.43 -0.56 -0.40; W -1.86 1.26 2.70; W 2.28 0.98 -2.51; W 1.86 -3.07 -0.17"}}}, {"hop": 4, "cell": 3, "between_sites_of": "W", "no_barrier": "From both sites the guest relaxed to within 1 Å of one place, so it makes no hop between them.", "no_binding": "The guest's places with and without the vacancy are 1.9 Å apart, so the difference between two sites would count as binding.", "doubts": ["At the start, the guest lies over 1 Å from its place in the hop of the host's own atom."], "substitution_energy_eV": {"r²SCAN": 1.29, "PBEsol": 0.99, "RPBE": 1.28}, "barrier_of_the_host's_own_atom_eV": {"r²SCAN": 0.61, "PBEsol": 0.49, "RPBE": 0.56}, "vacancy's_formation_energy_with_no_guest_eV": {"r²SCAN": 2.11, "PBEsol": 2.2, "RPBE": 1.99}, "in_r²SCAN": {"with_no_vacancy": {"distance_from_the_site_Å": 0.4, "neighbours": {"N": {"count": 1, "shortest_Å": 2.47, "mean_Å": 2.47}, "W": {"count": 15, "shortest_Å": 2.7, "mean_Å": 3.36}}, "charge_e": 0.98, "volume_Å³": 19.4, "moment_μB": 0.0}, "at_the_start": {"neighbours": {"N": {"count": 2, "shortest_Å": 2.63, "mean_Å": 2.81}, "W": {"count": 16, "shortest_Å": 2.89, "mean_Å": 3.41}}, "charge_e": 1.2, "volume_Å³": 20.2, "moment_μB": 0.0, "atoms_near": "N -1.23 1.68 -1.61; W -0.98 -0.62 2.65; W 1.16 -1.30 -2.38; N 1.13 2.69 -0.65; W -0.83 2.27 1.99; W 2.75 1.54 -0.47; W -1.15 -2.43 -1.83; W 0.61 1.91 -2.60; W -2.03 -2.53 0.84; W -1.38 0.19 -3.10; W 1.83 1.54 2.44; W -0.81 3.38 -0.42; W -3.29 0.00 1.36"}}}], "run_times": ["r²SCAN relaxations and elastic bands in our DFT code, for a hop into a vacancy, 3 runs (99 atoms): 30 to 52 s each on one H200.", "searches for lower electronic states, and single points in r²SCAN, PBEsol and RPBE, in our DFT code, 7 runs (99 to 100 atoms): 28 to 94 s each on one H200.", "a search for paths on the learned potential PET-MAD-S 1.6, 4 runs (99 atoms): 57 to 89 s each on 4 vCPUs (AMD EPYC).", "r²SCAN relaxations and elastic bands in our DFT code, for a hop into a vacancy, 5 runs (99 atoms): 17 to 34 s each on one H100.", "searches for lower electronic states, and single points in r²SCAN, PBEsol and RPBE, in our DFT code, 8 runs (99 to 100 atoms): 32 to 37 s each on one H100.", "r²SCAN relaxations in our DFT code, of a guest on the host's site, 4 runs (100 atoms): 172 to 579 s each on 8 vCPUs (AMD EPYC, Intel Xeon).", "r²SCAN relaxation of an element's crystal in our DFT code, 2 runs (1 to 4 atoms): 9 to 338 s each on 8 vCPUs (AMD EPYC).", "PBEsol relaxation of an element's crystal in our DFT code, 2 runs (1 to 4 atoms): 7 to 19 s each on 8 vCPUs (AMD EPYC).", "RPBE relaxation of an element's crystal in our DFT code, 2 runs (1 to 4 atoms): 8 to 20 s each on 8 vCPUs (AMD EPYC)."]}